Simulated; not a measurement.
{"material": "YCu₅ on AlGaAs₂(001)", "family": "metallic compounds on III–V and II–VI semiconductors", "design": {"semiconductor": "AlGaAs2", "face": "(001)", "contact": "YCu5"}, "name": "YCu₅ on AlGaAs₂(001)", "semiconductor": "AlGaAs2", "semiconductor_face": "(001)", "contact": "YCu5", "contact_structure": "relaxed from COD 2106139", "contact_space_group": "P6/mmm", "spin": "none, so any magnetic order is left out", "terminating_element": null, "segregated_element": null, "method": "Periodic cells of alternating semiconductor and contact, each with two interfaces and its own orientation of the contact, which takes the strain. The learned potential PET-MAD chose each cell's endings and arrangement. Our DFT code then relaxed all but the semiconductor's middle in r²SCAN (PAW, 480 eV). A barrier joins r²SCAN's Fermi level to the bulk's HSE06 band edges through the electrostatic potential in that middle, with spin–orbit coupling in the valence edge. It and the interface energy are means of the cell's two interfaces. The interface energy is against the bulk semiconductor and the strained contact, whose strain energy is the learned potential's, at the chemical potentials given, which are in the middle of any range that is left free, and against the pure element for any added atoms. That with no reservoir has each cell at the potentials that favour it least, of those that the two crystals allow with the difference between the two mixed elements held as given. A relaxation has settled once its forces are under 0.12 eV/Å and the next step promises under 0.03 eV, or once they are under 0.35 eV/Å and two steps have gained under 0.03 eV.", "check_against_measurements": {"summary": "This method failed its comparison with measurements on such contacts. Against 47 published barriers of cleanly laid contacts on III–V crystals, nearly all pure metals and two on an antimony-covered face, it was 0.30 eV off (root mean square), and 0.19 eV too low on average. The difference between two contacts on one crystal was 0.22 eV off, which is worse than the 0.17 eV of predicting none, though the difference between two semiconductors under one metal did beat that. These compounds, the ordered alloys and interface energies are unchecked. So these values are this method's, and aren't known to be a real contact's.", "properties": {}}, "notes": ["arsenic's chemical potential is against its layers as r²SCAN relaxed them, which lie much further apart than in grey arsenic", "every interface is clean and at 0 K; the search lets the outer 3 to 4 Å of each crystal mix, which for a reactive metal can take up most or all of the contact, as that may be only 11 Å thick", "the search is short and can miss the lowest arrangement, and the barriers have no image lowering or band bending", "the k-mesh is shifted to leave out the zone's centre, so states at a band's very edge aren't sampled; a negative barrier means that the Fermi level lies in the band, and its size is rough", "VASP supplied the band edges' small steps from the k-mesh to the true extrema, and the spin–orbit shift", "the two mixed elements' chemical potentials differ as the energies of formation of AlAs and GaAs do, or as nearly as the contact allows", "AlGaAs₂ is an ordered crystal, which stands for the alloy with equal parts", "a parent compound's calculated gap is 0.2 to 0.4 eV too narrow, so this crystal's is probably narrower than the real alloy's"], "caution": "Some of these results are doubtful; see the notes after them.", "electron_barrier_eV": 0.7, "hole_barrier_eV": 1.04, "hse06_band_gap_eV": 1.74, "interface_energy_J_per_m2": 0.22, "interface_energy_with_no_reservoir_J_per_m2": 0.68, "values_are": "means over the cells", "cells_without_a_result": 0, "barrier_standard_error_eV": 0.1, "barrier_standard_error_is": "from the 0.14 eV by which such a contact's cells usually scatter", "chemical_potentials_against_the_elements_eV": {"Al": -0.79, "Ga": -0.45, "As": -0.45, "Y": -0.6, "Cu": -0.12}, "cells": [{"contact_face": "(10-10)", "contact_strains_percent": [-1.1, -5.7], "area_angstrom2": 112.8, "formula": "Al28As63Cu95Ga28Y26", "electron_barrier_eV": 0.77, "hole_barrier_eV": 0.97, "interface_energy_J_per_m2": 0.11, "rough_electron_barriers_at_the_semiconductors_upper_and_lower_faces_from_the_field_in_its_middle_eV": [0.64, 0.9], "k_mesh": [4, 2, 1], "largest_force_eV_per_angstrom": 0.041, "relaxation_settled": true, "thickest_mixed_layer_angstrom": 3.0, "contact_atoms": 121, "contact_atoms_over_3.6_angstrom_from_the_semiconductors": 83, "structure_from_the_learned_potential": {"lattice_angstrom": [[4.015, 8.029, 0.0], [-12.044, 4.015, 0.0], [-3.772, -2.495, 40.061]], "species": ["Cu", "Cu", "Cu", "Cu", "Cu", "Cu", "Cu", "Cu", "Cu", "Cu", "Cu", "Cu", "Cu", "Cu", "Cu", "Cu", "Cu", "Cu", "Cu", "Cu", "Cu", "Cu", "Cu", "Cu", "Y", "Cu", "Y", "Y", "Cu", "Y", "Cu", "Cu", "Cu", "Y", "Cu", "Y", "As", "As", "As", "As", "As", "As", "As", "As", "Y", "Al", "Al", "Al", "Al", "Al", "Al", "Al", "As", "As", "As", "As", "As", "As", "As", "Ga", "Ga", "Ga", "Ga", "Ga", "Ga", "Ga", "As", "As", "As", "As", "As", "As", "As", "Al", "Al", "Al", "Al", "Al", "Al", "Al", "As", "As", "As", "As", "As", "As", "As", "Ga", "Ga", "Ga", "Ga", "Ga", "Ga", "Ga", "As", "As", "As", "As", "As", "As", "As", "Al", "Al", "Al", "Al", "Al", "Al", "Al", "As", "As", "As", "As", "As", "As", "As", "Ga", "Ga", "Ga", "Ga", "Ga", "Ga", "Ga", "As", "As", "As", "As", "As", "As", "As", "Al", "Al", "Al", "Al", "Al", "Al", "Al", "As", "As", "As", "As", "As", "As", "As", "Ga", "Ga", "Ga", "Ga", "Y", "Ga", "Ga", "Y", "Cu", "As", "As", "As", "Ga", "As", "Y", "Y", "Y", "As", "Y", "Cu", "As", "Y", "Cu", "Cu", "Cu", "Cu", "Cu", "Cu", "Cu", "Cu", "Cu", "Cu", "Cu", "Cu", "Cu", "Cu", "Cu", "Cu", "Cu", "Cu", "Cu", "Cu", "Cu", "Cu", "Cu", "Cu", "Cu", "Cu", "Cu", "Y", "Y", "Y", "Y", "Y", "Y", "Cu", "Cu", "Cu", "Cu", "Cu", "Cu", "Cu", "Cu", "Cu", "Cu", "Cu", "Cu", "Cu", "Cu", "Cu", "Cu", "Cu", "Cu", "Cu", "Cu", "Cu", "Cu", "Cu", "Cu", "Cu", "Cu", "Cu", "Cu", "Cu", "Cu", "Y", "Y", "Y", "Y", "Y", "Y", "Cu", "Cu", "Cu", "Cu", "Cu", "Cu"], "cartesian_positions_angstrom": [[2.05, 8.057, -16.746], [-1.284, 6.051, -16.502], [-7.301, 8.025, -16.459], [-4.602, 4.092, -16.434], [-10.64, 6.038, -16.458], [-3.951, 10.082, -16.307], [-0.972, 2.059, -15.889], [1.072, 6.022, -15.865], [-0.328, 8.088, -15.82], [-6.933, 4.082, -15.749], [-11.636, 4.016, -15.819], [-6.3, 10.041, -15.72], [-9.665, 8.025, -15.715], [-2.258, 4.073, -15.708], [-4.982, 8.076, -15.652], [-8.309, 6.025, -15.634], [-3.585, 6.103, -15.593], [-5.635, 2.102, -15.616], [-3.336, 2.098, -15.114], [-8.607, 9.996, -15.063], [-9.259, 3.973, -15.007], [0.073, 4.005, -15.038], [-5.905, 6.055, -14.97], [-2.698, 8.201, -14.937], [2.073, 8.097, -14.022], [-7.024, 10.997, -13.542], [-7.542, 7.913, -13.509], [-1.377, 6.068, -13.53], [-7.496, 4.923, -13.497], [-4.412, 4.068, -13.457], [1.648, 5.135, -13.499], [-1.596, 2.976, -13.5], [-0.808, 8.973, -13.452], [-10.642, 5.907, -13.377], [-4.391, 7.251, -13.297], [-4.115, 10.174, -12.936], [0.718, 6.975, -12.02], [-0.854, 1.331, -11.864], [-2.402, 8.214, -11.683], [-6.32, 4.133, -11.457], [-9.702, 7.799, -11.438], [-9.982, 3.726, -11.382], [-5.911, 8.174, -11.339], [-2.152, 4.308, -11.352], [-8.668, 10.534, -11.11], [0.253, 4.919, -10.879], [-6.09, 2.102, -10.08], [-6.143, 6.104, -9.994], [-10.069, 5.827, -9.962], [-2.242, 6.345, -9.916], [-1.914, 2.261, -9.92], [-5.882, 9.972, -9.663], [-4.026, 2.005, -8.69], [-0.113, 5.975, -8.635], [-8.086, 6.026, -8.518], [-4.177, 6.059, -8.511], [-8.028, 10.036, -8.455], [0.025, 2.044, -8.453], [-3.859, 10.039, -8.39], [0.047, 8.032, -7.214], [-4.023, 4.001, -7.158], [-8.068, 8.029, -7.082], [-0.049, 4.067, -7.067], [-7.987, 4.058, -7.052], [-7.998, 12.037, -7.058], [-4.016, 8.01, -7.02], [-10.007, 4.023, -5.652], [1.977, 4.032, -5.661], [-5.983, 4.016, -5.664], [-6.049, 8.028, -5.651], [2.001, 8.028, -5.698], [-2.052, 4.006, -5.675], [-1.949, 8.012, -5.701], [-6.022, 10.037, -4.256], [-10.037, 6.022, -4.256], [-6.022, 2.007, -4.256], [-6.022, 6.022, -4.256], [2.007, 6.022, -4.256], [-2.007, 2.007, -4.256], [-2.007, 6.022, -4.256], [-4.015, 10.037, -2.844], [-8.029, 6.022, -2.844], [-4.015, 2.007, -2.844], [-4.015, 6.022, -2.844], [-8.029, 10.037, -2.844], [0.0, 2.007, -2.844], [0.0, 6.022, -2.844], [-8.029, 4.015, -1.422], [-8.029, 8.029, -1.422], [-4.015, 4.015, -1.422], [-4.015, 8.029, -1.422], [0.0, 0.0, -1.422], [0.0, 4.015, -1.422], [0.0, 8.029, -1.422], [-10.037, 4.015, 0.0], [2.007, 4.015, 0.0], [-6.022, 4.015, 0.0], [-6.022, 8.029, 0.0], [2.007, 8.029, 0.0], [-2.007, 4.015, 0.0], [-2.007, 8.029, 0.0], [-6.022, 10.037, 1.411], [-10.037, 6.022, 1.411], [-6.022, 2.007, 1.411], [-6.022, 6.022, 1.411], [2.007, 6.022, 1.411], [-2.007, 2.007, 1.411], [-2.007, 6.022, 1.411], [-4.015, 10.037, 2.822], [-8.029, 6.022, 2.822], [-4.015, 2.007, 2.822], [-4.015, 6.022, 2.822], [-8.029, 10.037, 2.822], [0.0, 2.007, 2.822], [0.0, 6.022, 2.822], [-8.029, 4.015, 4.245], [-8.029, 8.029, 4.245], [-4.015, 4.015, 4.245], [-4.015, 8.029, 4.245], [0.0, 0.0, 4.245], [0.0, 4.015, 4.245], [0.0, 8.029, 4.245], [-10.04, 4.008, 5.68], [2.013, 4.001, 5.732], [-6.018, 4.025, 5.658], [-6.028, 8.091, 5.696], [1.999, 7.99, 5.692], [-1.99, 4.029, 5.662], [-2.014, 7.998, 5.662], [-1.996, 10.017, 7.008], [-2.038, 2.02, 7.016], [-6.024, 6.062, 7.022], [-1.978, 6.009, 7.094], [-10.034, 5.974, 7.11], [-6.041, 10.085, 7.152], [2.01, 5.999, 7.16], [-4.01, 5.987, 8.399], [-0.046, 1.839, 8.464], [-7.978, 5.85, 8.474], [-4.087, 1.924, 8.475], [-3.908, 10.095, 8.617], [-0.006, 6.131, 8.687], [-8.059, 10.161, 8.726], [-8.014, 7.877, 9.756], [-0.279, 3.838, 9.787], [-4.556, 4.009, 9.776], [-3.501, 7.898, 9.819], [2.087, 8.52, 10.069], [-7.198, 4.134, 10.212], [-0.909, 8.177, 10.509], [-5.919, 10.345, 10.636], [0.673, 5.892, 11.017], [-5.729, 7.603, 11.14], [-2.482, 3.463, 11.153], [-10.087, 7.777, 11.163], [-8.718, 4.266, 12.488], [-0.729, 0.506, 12.833], [-3.055, 7.653, 12.962], [-6.094, 5.42, 12.943], [-3.705, 1.479, 13.029], [-6.547, 2.448, 13.037], [-0.274, 3.522, 13.072], [-9.315, 6.595, 13.088], [-0.158, 6.589, 13.132], [-9.162, 9.673, 13.14], [-6.244, 8.716, 13.122], [-3.228, 4.474, 13.16], [-6.593, 11.188, 13.433], [-4.547, 9.916, 14.346], [-11.014, 5.401, 14.505], [1.616, 7.626, 14.694], [-1.69, 5.576, 14.695], [-4.973, 3.468, 14.676], [-7.687, 7.525, 14.657], [-8.669, 5.466, 15.135], [-4.058, 5.591, 15.176], [-5.284, 7.684, 15.24], [-1.34, 1.577, 15.336], [-10.076, 7.475, 15.324], [0.681, 5.545, 15.368], [-2.099, 9.521, 15.356], [-6.764, 9.565, 15.364], [-2.69, 3.585, 15.425], [-8.13, 11.582, 15.481], [-0.672, 7.551, 15.511], [-7.296, 3.544, 15.458], [-6.351, 5.645, 15.966], [-9.744, 3.561, 15.98], [-3.703, 1.567, 16.062], [-0.361, 3.571, 16.078], [-3.018, 7.49, 16.075], [-9.082, 9.517, 16.094], [-4.386, 9.578, 17.498], [1.65, 7.563, 17.602], [-7.722, 7.544, 17.581], [-5.076, 3.587, 17.581], [-1.691, 5.551, 17.629], [-11.053, 5.55, 17.535], [-1.404, 8.618, 17.589], [-7.364, 10.545, 17.597], [-4.73, 6.571, 17.55], [-2.021, 2.537, 17.6], [1.315, 4.528, 17.599], [-8.071, 4.591, 17.528], [-3.06, 7.584, 19.066], [-9.053, 9.557, 19.101], [-6.393, 5.572, 19.108], [-3.719, 1.557, 19.076], [-0.349, 3.527, 19.095], [-9.721, 3.55, 19.086], [-2.049, 9.582, 19.831], [-8.048, 11.574, 19.831], [-5.381, 7.571, 19.839], [-2.707, 3.55, 19.827], [0.642, 5.552, 19.821], [-8.727, 5.56, 19.824], [-7.398, 3.562, 19.812], [-1.364, 1.536, 19.844], [-6.718, 9.572, 19.846], [-4.045, 5.563, 19.797], [-0.7, 7.571, 19.811], [-10.062, 7.56, 19.856], [-4.402, 9.604, 20.54], [1.667, 7.554, 20.554], [-7.717, 7.563, 20.559], [-5.087, 3.574, 20.554], [-1.704, 5.562, 20.582], [-11.053, 5.538, 20.562], [-9.735, 3.552, 22.08], [-3.711, 1.547, 22.03], [-9.04, 9.555, 22.079], [-6.426, 5.586, 22.133], [-3.087, 7.616, 22.0], [-0.327, 3.513, 22.034], [-6.748, 2.576, 22.093], [-0.686, 0.513, 22.103], [-6.056, 8.568, 22.12], [-3.444, 4.562, 22.018], [0.023, 6.571, 22.022], [-9.367, 6.558, 22.116]]}, "structure_relaxed_in_r2scan": {"lattice_angstrom": [[4.015, 8.029, 0.0], [-12.044, 4.015, 0.0], [-3.775, -2.491, 40.038]], "species": ["Cu", "Cu", "Cu", "Cu", "Cu", "Cu", "Cu", "Cu", "Cu", "Cu", "Cu", "Cu", "Cu", "Cu", "Cu", "Cu", "Cu", "Cu", "Cu", "Cu", "Cu", "Cu", "Cu", "Cu", "Y", "Cu", "Y", "Y", "Cu", "Y", "Cu", "Cu", "Cu", "Y", "Cu", "Y", "As", "As", "As", "As", "As", "As", "As", "As", "Y", "Al", "Al", "Al", "Al", "Al", "Al", "Al", "As", "As", "As", "As", "As", "As", "As", "Ga", "Ga", "Ga", "Ga", "Ga", "Ga", "Ga", "As", "As", "As", "As", "As", "As", "As", "Al", "Al", "Al", "Al", "Al", "Al", "Al", "As", "As", "As", "As", "As", "As", "As", "Ga", "Ga", "Ga", "Ga", "Ga", "Ga", "Ga", "As", "As", "As", "As", "As", "As", "As", "Al", "Al", "Al", "Al", "Al", "Al", "Al", "As", "As", "As", "As", "As", "As", "As", "Ga", "Ga", "Ga", "Ga", "Ga", "Ga", "Ga", "As", "As", "As", "As", "As", "As", "As", "Al", "Al", "Al", "Al", "Al", "Al", "Al", "As", "As", "As", "As", "As", "As", "As", "Ga", "Ga", "Ga", "Ga", "Y", "Ga", "Ga", "Y", "Cu", "As", "As", "As", "Ga", "As", "Y", "Y", "Y", "As", "Y", "Cu", "As", "Y", "Cu", "Cu", "Cu", "Cu", "Cu", "Cu", "Cu", "Cu", "Cu", "Cu", "Cu", "Cu", "Cu", "Cu", "Cu", "Cu", "Cu", "Cu", "Cu", "Cu", "Cu", "Cu", "Cu", "Cu", "Cu", "Cu", "Cu", "Y", "Y", "Y", "Y", "Y", "Y", "Cu", "Cu", "Cu", "Cu", "Cu", "Cu", "Cu", "Cu", "Cu", "Cu", "Cu", "Cu", "Cu", "Cu", "Cu", "Cu", "Cu", "Cu", "Cu", "Cu", "Cu", "Cu", "Cu", "Cu", "Cu", "Cu", "Cu", "Cu", "Cu", "Cu", "Y", "Y", "Y", "Y", "Y", "Y", "Cu", "Cu", "Cu", "Cu", "Cu", "Cu"], "cartesian_positions_angstrom": [[2.05, 8.061, -16.714], [-1.273, 6.038, -16.489], [-7.294, 8.024, -16.486], [-4.598, 4.084, -16.447], [-10.637, 6.04, -16.47], [-3.943, 10.078, -16.329], [-0.964, 2.058, -15.849], [1.075, 6.028, -15.834], [-0.341, 8.078, -15.792], [-6.924, 4.079, -15.748], [-11.634, 4.026, -15.821], [-6.3, 10.043, -15.732], [-9.659, 8.03, -15.72], [-2.269, 4.07, -15.684], [-4.986, 8.077, -15.645], [-8.295, 6.02, -15.634], [-3.588, 6.108, -15.578], [-5.631, 2.095, -15.594], [-3.334, 2.069, -15.098], [-8.604, 10.011, -15.045], [-9.245, 3.966, -15.001], [0.07, 4.021, -15.027], [-5.892, 6.048, -14.939], [-2.704, 8.205, -14.908], [2.08, 8.091, -13.988], [-7.004, 11.023, -13.552], [-7.517, 7.927, -13.558], [-1.395, 6.062, -13.523], [-7.518, 4.937, -13.471], [-4.435, 4.037, -13.478], [1.671, 5.132, -13.483], [-1.603, 2.978, -13.477], [-0.807, 8.95, -13.381], [-10.631, 5.937, -13.425], [-4.396, 7.214, -13.261], [-4.118, 10.146, -12.95], [0.709, 6.985, -11.989], [-0.799, 1.337, -11.839], [-2.443, 8.201, -11.635], [-6.304, 4.119, -11.444], [-9.696, 7.812, -11.441], [-9.931, 3.748, -11.364], [-5.962, 8.187, -11.317], [-2.138, 4.303, -11.32], [-8.618, 10.515, -11.152], [0.267, 4.932, -10.85], [-6.082, 2.091, -10.081], [-6.169, 6.1, -10.005], [-10.091, 5.841, -9.996], [-2.269, 6.343, -9.924], [-1.906, 2.273, -9.915], [-5.868, 9.985, -9.669], [-4.015, 1.999, -8.685], [-0.166, 5.969, -8.603], [-8.111, 6.021, -8.52], [-4.204, 6.066, -8.508], [-8.029, 10.038, -8.456], [0.029, 2.048, -8.444], [-3.854, 10.041, -8.385], [0.048, 8.028, -7.217], [-4.025, 4.0, -7.167], [-8.073, 8.026, -7.096], [-0.055, 4.061, -7.056], [-7.991, 4.057, -7.057], [-7.997, 12.034, -7.067], [-4.026, 8.015, -7.02], [-10.009, 4.023, -5.649], [1.978, 4.033, -5.658], [-5.986, 4.017, -5.663], [-6.059, 8.028, -5.65], [2.003, 8.028, -5.694], [-2.06, 4.004, -5.666], [-1.951, 8.012, -5.697], [-6.022, 10.037, -4.256], [-10.037, 6.022, -4.256], [-6.022, 2.007, -4.256], [-6.022, 6.022, -4.256], [2.007, 6.022, -4.256], [-2.007, 2.007, -4.256], [-2.007, 6.022, -4.256], [-4.015, 10.037, -2.844], [-8.029, 6.022, -2.844], [-4.015, 2.007, -2.844], [-4.015, 6.022, -2.844], [-8.029, 10.037, -2.844], [0.0, 2.007, -2.844], [0.0, 6.022, -2.844], [-8.029, 4.015, -1.422], [-8.029, 8.029, -1.422], [-4.015, 4.015, -1.422], [-4.015, 8.029, -1.422], [0.0, 0.0, -1.422], [0.0, 4.015, -1.422], [0.0, 8.029, -1.422], [-10.037, 4.015, 0.0], [2.007, 4.015, 0.0], [-6.022, 4.015, 0.0], [-6.022, 8.029, 0.0], [2.007, 8.029, 0.0], [-2.007, 4.015, 0.0], [-2.007, 8.029, 0.0], [-6.022, 10.037, 1.411], [-10.037, 6.022, 1.411], [-6.022, 2.007, 1.411], [-6.022, 6.022, 1.411], [2.007, 6.022, 1.411], [-2.007, 2.007, 1.411], [-2.007, 6.022, 1.411], [-4.015, 10.037, 2.822], [-8.029, 6.022, 2.822], [-4.015, 2.007, 2.822], [-4.015, 6.022, 2.822], [-8.029, 10.037, 2.822], [0.0, 2.007, 2.822], [0.0, 6.022, 2.822], [-8.029, 4.015, 4.245], [-8.029, 8.029, 4.245], [-4.015, 4.015, 4.245], [-4.015, 8.029, 4.245], [0.0, 0.0, 4.245], [0.0, 4.015, 4.245], [0.0, 8.029, 4.245], [-10.04, 4.009, 5.675], [2.012, 4.012, 5.719], [-6.02, 4.017, 5.649], [-6.023, 8.09, 5.678], [2.005, 7.992, 5.677], [-1.99, 4.035, 5.644], [-2.014, 7.993, 5.648], [-1.99, 10.005, 7.013], [-2.034, 2.026, 7.012], [-6.012, 6.059, 7.023], [-1.971, 6.008, 7.101], [-10.039, 5.99, 7.112], [-6.03, 10.076, 7.154], [2.011, 6.009, 7.172], [-3.998, 5.988, 8.398], [-0.046, 1.864, 8.467], [-7.976, 5.854, 8.462], [-4.062, 1.905, 8.439], [-3.917, 10.091, 8.588], [-0.003, 6.141, 8.673], [-8.036, 10.156, 8.71], [-7.985, 7.87, 9.772], [-0.285, 3.856, 9.811], [-4.552, 3.983, 9.753], [-3.501, 7.914, 9.836], [2.104, 8.516, 10.106], [-7.196, 4.114, 10.187], [-0.892, 8.181, 10.48], [-5.918, 10.339, 10.642], [0.704, 5.852, 11.01], [-5.693, 7.601, 11.167], [-2.511, 3.427, 11.144], [-10.045, 7.774, 11.156], [-8.729, 4.238, 12.5], [-0.718, 0.51, 12.839], [-3.046, 7.642, 12.996], [-6.169, 5.491, 13.021], [-3.716, 1.478, 13.042], [-6.551, 2.458, 13.003], [-0.285, 3.543, 13.074], [-9.288, 6.574, 13.073], [-0.154, 6.599, 13.095], [-9.147, 9.669, 13.154], [-6.269, 8.73, 13.141], [-3.255, 4.492, 13.134], [-6.64, 11.196, 13.405], [-4.545, 9.934, 14.332], [-11.026, 5.404, 14.505], [1.615, 7.625, 14.674], [-1.7, 5.582, 14.677], [-4.998, 3.465, 14.65], [-7.707, 7.54, 14.667], [-8.688, 5.486, 15.161], [-4.074, 5.585, 15.15], [-5.284, 7.684, 15.236], [-1.347, 1.581, 15.319], [-10.097, 7.489, 15.313], [0.676, 5.552, 15.352], [-2.138, 9.519, 15.338], [-6.764, 9.574, 15.377], [-2.7, 3.576, 15.397], [-8.139, 11.583, 15.5], [-0.68, 7.563, 15.492], [-7.307, 3.553, 15.487], [-6.359, 5.646, 16.002], [-9.75, 3.564, 15.988], [-3.717, 1.576, 16.065], [-0.372, 3.568, 16.08], [-3.023, 7.479, 16.082], [-9.088, 9.516, 16.124], [-4.393, 9.577, 17.506], [1.651, 7.576, 17.587], [-7.716, 7.556, 17.59], [-5.07, 3.589, 17.564], [-1.681, 5.564, 17.609], [-11.046, 5.555, 17.541], [-1.41, 8.622, 17.569], [-7.368, 10.549, 17.604], [-4.724, 6.565, 17.553], [-2.03, 2.55, 17.591], [1.301, 4.528, 17.595], [-8.082, 4.597, 17.536], [-3.061, 7.586, 19.044], [-9.062, 9.561, 19.077], [-6.391, 5.571, 19.086], [-3.723, 1.561, 19.05], [-0.356, 3.524, 19.077], [-9.72, 3.547, 19.074], [-2.051, 9.583, 19.824], [-8.05, 11.582, 19.808], [-5.382, 7.569, 19.828], [-2.711, 3.552, 19.814], [0.635, 5.554, 19.811], [-8.729, 5.56, 19.818], [-7.399, 3.561, 19.804], [-1.368, 1.536, 19.84], [-6.718, 9.571, 19.844], [-4.043, 5.561, 19.8], [-0.706, 7.575, 19.782], [-10.063, 7.559, 19.836], [-4.396, 9.598, 20.558], [1.662, 7.552, 20.55], [-7.709, 7.557, 20.575], [-5.086, 3.572, 20.559], [-1.705, 5.562, 20.575], [-11.056, 5.542, 20.577], [-9.736, 3.54, 22.071], [-3.712, 1.543, 22.012], [-9.041, 9.556, 22.059], [-6.43, 5.564, 22.13], [-3.074, 7.602, 21.994], [-0.349, 3.522, 22.033], [-6.74, 2.571, 22.091], [-0.688, 0.507, 22.092], [-6.042, 8.554, 22.111], [-3.439, 4.557, 22.019], [0.01, 6.58, 22.007], [-9.364, 6.562, 22.094]]}}, {"contact_face": "(11-21)", "contact_strains_percent": [3.8, -5.5], "area_angstrom2": 80.6, "formula": "Al20As44Cu62Ga20Y16", "electron_barrier_eV": 0.63, "hole_barrier_eV": 1.11, "interface_energy_J_per_m2": 0.34, "k_mesh": [4, 4, 1], "largest_force_eV_per_angstrom": 0.057, "relaxation_settled": true, "thickest_mixed_layer_angstrom": 0.0, "contact_atoms": 78, "contact_atoms_over_3.6_angstrom_from_the_semiconductors": 54, "structure_from_the_learned_potential": {"lattice_angstrom": [[4.015, 8.029, 0.0], [-8.029, 4.015, 0.0], [-1.623, -3.701, 38.379]], "species": ["Cu", "Cu", "Y", "Cu", "Y", "Cu", "Cu", "Cu", "Cu", "Cu", "Cu", "Cu", "Cu", "Cu", "Cu", "Cu", "Cu", "Cu", "Cu", "Cu", "Y", "Cu", "Y", "Y", "As", "As", "As", "As", "As", "Al", "Al", "Al", "Al", "Al", "As", "As", "As", "As", "As", "Ga", "Ga", "Ga", "Ga", "Ga", "As", "As", "As", "As", "As", "Al", "Al", "Al", "Al", "Al", "As", "As", "As", "As", "As", "Ga", "Ga", "Ga", "Ga", "Ga", "As", "As", "As", "As", "As", "Al", "Al", "Al", "Al", "Al", "As", "As", "As", "As", "As", "Ga", "Ga", "Ga", "Ga", "Ga", "As", "As", "As", "As", "As", "Al", "Al", "Al", "Al", "Al", "As", "As", "As", "As", "As", "Ga", "Ga", "Ga", "Ga", "As", "Ga", "As", "Y", "As", "As", "Y", "Y", "Cu", "Cu", "Cu", "Cu", "Cu", "Cu", "Cu", "Cu", "Cu", "Y", "Cu", "Cu", "Y", "Cu", "Cu", "Cu", "Cu", "Y", "Y", "Cu", "Cu", "Cu", "Cu", "Cu", "Cu", "Cu", "Cu", "Cu", "Cu", "Y", "Y", "Cu", "Cu", "Cu", "Cu", "Cu", "Cu", "Cu", "Cu", "Cu", "Cu", "Y", "Y", "Cu", "Cu", "Cu", "Cu", "Cu", "Cu", "Cu", "Cu"], "cartesian_positions_angstrom": [[-5.664, 8.594, -16.644], [-3.675, 2.561, -16.494], [-0.968, 1.283, -15.548], [-6.034, 6.253, -15.589], [-3.219, 7.34, -15.547], [-2.073, 4.179, -15.48], [-0.005, 8.358, -15.47], [1.565, 6.522, -15.426], [0.319, 3.976, -15.417], [-4.105, 10.308, -15.401], [-4.394, 4.569, -15.228], [-1.759, 9.992, -15.224], [-0.719, 6.083, -14.742], [-6.601, 4.118, -14.275], [-5.705, 8.56, -14.134], [1.391, 7.976, -13.533], [-1.351, 8.107, -13.525], [-2.67, 5.339, -13.441], [-0.972, 3.337, -13.395], [-6.722, 6.489, -13.329], [-3.901, 2.613, -13.106], [-0.367, 0.88, -12.713], [-3.868, 9.999, -12.518], [-0.024, 5.944, -12.039], [-6.026, 4.005, -11.614], [-5.897, 8.092, -11.543], [-2.069, 8.055, -11.324], [-2.104, 4.048, -11.321], [2.007, 7.942, -11.256], [-6.018, 6.021, -10.146], [-1.912, 10.102, -9.93], [-1.968, 2.002, -9.916], [-2.201, 6.052, -9.841], [2.092, 5.918, -9.799], [0.069, 2.013, -8.596], [-0.044, 6.007, -8.559], [-3.971, 2.036, -8.497], [-4.16, 6.025, -8.488], [-3.919, 10.038, -8.48], [-0.0, 3.988, -7.125], [0.004, 8.036, -7.109], [0.013, 0.04, -7.104], [-4.022, 4.022, -7.058], [-4.02, 8.026, -7.058], [-6.029, 4.016, -5.662], [1.991, 4.021, -5.675], [2.014, 8.031, -5.691], [-1.995, 4.017, -5.681], [-1.996, 8.02, -5.676], [-2.007, 10.037, -4.256], [-6.022, 6.022, -4.256], [2.007, 6.022, -4.256], [-2.007, 2.007, -4.256], [-2.007, 6.022, -4.256], [0.0, 10.037, -2.844], [-4.015, 6.022, -2.844], [-4.015, 10.037, -2.844], [0.0, 2.007, -2.844], [0.0, 6.022, -2.844], [-4.015, 4.015, -1.422], [-4.015, 8.029, -1.422], [0.0, 0.0, -1.422], [0.0, 4.015, -1.422], [0.0, 8.029, -1.422], [-6.022, 4.015, 0.0], [2.007, 4.015, 0.0], [2.007, 8.029, 0.0], [-2.007, 4.015, 0.0], [-2.007, 8.029, 0.0], [-2.007, 10.037, 1.411], [-6.022, 6.022, 1.411], [2.007, 6.022, 1.411], [-2.007, 2.007, 1.411], [-2.007, 6.022, 1.411], [0.0, 10.037, 2.822], [-4.015, 6.022, 2.822], [-4.015, 10.037, 2.822], [0.0, 2.007, 2.822], [0.0, 6.022, 2.822], [-4.015, 4.015, 4.245], [-4.015, 8.029, 4.245], [0.0, 0.0, 4.245], [0.0, 4.015, 4.245], [0.0, 8.029, 4.245], [-6.029, 4.013, 5.668], [1.991, 3.988, 5.727], [2.023, 8.007, 5.658], [-1.985, 4.018, 5.695], [-2.022, 8.045, 5.668], [-2.067, 10.05, 7.068], [-2.013, 6.059, 7.068], [-1.91, 1.973, 7.052], [2.016, 6.032, 7.106], [-6.084, 5.961, 7.133], [0.054, 9.958, 8.345], [-4.035, 5.893, 8.5], [-4.016, 10.253, 8.528], [-0.044, 6.232, 8.526], [-0.021, 1.902, 8.666], [-4.111, 8.085, 9.549], [0.012, 4.098, 9.666], [-3.717, 3.762, 9.843], [0.3, 8.251, 10.057], [1.938, 4.232, 11.184], [-0.479, 1.474, 11.247], [-5.581, 3.363, 11.395], [-4.207, 10.47, 11.478], [-2.496, 7.775, 11.443], [-1.824, 3.774, 11.526], [-4.573, 5.935, 11.786], [-0.203, 6.15, 12.114], [-0.889, 9.254, 12.148], [1.467, 8.489, 12.14], [-6.857, 4.657, 13.007], [-3.588, 3.068, 13.179], [2.38, 4.939, 13.488], [-1.723, 10.687, 14.145], [-2.136, 4.808, 14.206], [1.58, 7.124, 14.25], [-6.169, 6.734, 14.304], [-1.13, 1.834, 14.28], [-4.126, 10.792, 14.368], [-0.015, 8.885, 14.356], [-3.028, 7.996, 14.32], [-4.464, 5.111, 14.447], [0.238, 4.453, 14.472], [-0.59, 6.554, 15.303], [-6.615, 4.54, 15.481], [-4.001, 3.195, 16.463], [2.051, 5.272, 16.449], [3.332, 7.936, 16.496], [-2.719, 5.95, 16.383], [0.62, 2.631, 16.47], [-1.306, 8.584, 16.49], [1.014, 8.216, 16.471], [-5.064, 6.287, 16.517], [-1.091, 4.258, 16.481], [-2.954, 10.298, 16.469], [-1.479, 1.967, 17.558], [-3.459, 8.002, 17.519], [-6.916, 4.745, 18.573], [-0.947, 6.692, 18.599], [0.419, 9.354, 18.63], [-5.552, 7.423, 18.669], [-2.251, 4.037, 18.644], [-4.231, 10.037, 18.64], [-1.899, 9.696, 18.612], [0.106, 3.732, 18.605], [-3.889, 5.727, 18.608], [2.097, 7.691, 18.612], [-4.368, 3.428, 19.691], [1.656, 5.443, 19.698], [-1.81, 2.128, 20.72], [-3.8, 8.159, 20.931], [-2.52, 10.859, 20.642], [-0.49, 4.845, 20.742], [-5.168, 5.542, 20.7], [0.81, 7.502, 20.719], [3.171, 7.187, 20.747], [-2.842, 5.178, 20.821], [1.188, 3.186, 20.783], [-0.853, 9.186, 20.818]]}, "structure_relaxed_in_r2scan": {"lattice_angstrom": [[4.015, 8.029, 0.0], [-8.029, 4.015, 0.0], [-1.619, -3.672, 38.366]], "species": ["Cu", "Cu", "Y", "Cu", "Y", "Cu", "Cu", "Cu", "Cu", "Cu", "Cu", "Cu", "Cu", "Cu", "Cu", "Cu", "Cu", "Cu", "Cu", "Cu", "Y", "Cu", "Y", "Y", "As", "As", "As", "As", "As", "Al", "Al", "Al", "Al", "Al", "As", "As", "As", "As", "As", "Ga", "Ga", "Ga", "Ga", "Ga", "As", "As", "As", "As", "As", "Al", "Al", "Al", "Al", "Al", "As", "As", "As", "As", "As", "Ga", "Ga", "Ga", "Ga", "Ga", "As", "As", "As", "As", "As", "Al", "Al", "Al", "Al", "Al", "As", "As", "As", "As", "As", "Ga", "Ga", "Ga", "Ga", "Ga", "As", "As", "As", "As", "As", "Al", "Al", "Al", "Al", "Al", "As", "As", "As", "As", "As", "Ga", "Ga", "Ga", "Ga", "As", "Ga", "As", "Y", "As", "As", "Y", "Y", "Cu", "Cu", "Cu", "Cu", "Cu", "Cu", "Cu", "Cu", "Cu", "Y", "Cu", "Cu", "Y", "Cu", "Cu", "Cu", "Cu", "Y", "Y", "Cu", "Cu", "Cu", "Cu", "Cu", "Cu", "Cu", "Cu", "Cu", "Cu", "Y", "Y", "Cu", "Cu", "Cu", "Cu", "Cu", "Cu", "Cu", "Cu", "Cu", "Cu", "Y", "Y", "Cu", "Cu", "Cu", "Cu", "Cu", "Cu", "Cu", "Cu"], "cartesian_positions_angstrom": [[-5.665, 8.578, -16.643], [-3.673, 2.529, -16.483], [-0.965, 1.265, -15.531], [-6.011, 6.264, -15.574], [-3.211, 7.317, -15.523], [-2.076, 4.172, -15.476], [-0.016, 8.352, -15.425], [1.554, 6.526, -15.435], [0.309, 3.955, -15.393], [-4.128, 10.291, -15.386], [-4.404, 4.55, -15.281], [-1.789, 9.984, -15.239], [-0.704, 6.069, -14.727], [-6.592, 4.125, -14.282], [-5.718, 8.591, -14.138], [1.44, 7.966, -13.523], [-1.41, 8.099, -13.5], [-2.665, 5.325, -13.445], [-0.993, 3.323, -13.372], [-6.754, 6.532, -13.343], [-3.913, 2.611, -13.19], [-0.327, 0.88, -12.663], [-3.856, 9.979, -12.524], [-0.028, 5.942, -12.048], [-6.035, 4.001, -11.589], [-5.885, 8.096, -11.543], [-2.051, 8.06, -11.273], [-2.131, 4.048, -11.322], [2.014, 7.945, -11.243], [-6.018, 6.026, -10.153], [-1.911, 10.112, -9.916], [-1.987, 2.011, -9.921], [-2.195, 6.045, -9.834], [2.103, 5.916, -9.803], [0.061, 2.014, -8.595], [-0.037, 6.006, -8.552], [-3.968, 2.036, -8.473], [-4.162, 6.024, -8.478], [-3.922, 10.036, -8.458], [0.0, 3.992, -7.131], [0.004, 8.026, -7.111], [0.012, 0.039, -7.109], [-4.021, 4.023, -7.056], [-4.021, 8.026, -7.057], [-6.032, 4.018, -5.654], [1.987, 4.021, -5.666], [2.013, 8.033, -5.683], [-1.993, 4.017, -5.672], [-1.996, 8.018, -5.668], [-2.007, 10.037, -4.256], [-6.022, 6.022, -4.256], [2.007, 6.022, -4.256], [-2.007, 2.007, -4.256], [-2.007, 6.022, -4.256], [0.0, 10.037, -2.844], [-4.015, 6.022, -2.844], [-4.015, 10.037, -2.844], [0.0, 2.007, -2.844], [0.0, 6.022, -2.844], [-4.015, 4.015, -1.422], [-4.015, 8.029, -1.422], [0.0, 0.0, -1.422], [0.0, 4.015, -1.422], [0.0, 8.029, -1.422], [-6.022, 4.015, 0.0], [2.007, 4.015, 0.0], [2.007, 8.029, 0.0], [-2.007, 4.015, 0.0], [-2.007, 8.029, 0.0], [-2.007, 10.037, 1.411], [-6.022, 6.022, 1.411], [2.007, 6.022, 1.411], [-2.007, 2.007, 1.411], [-2.007, 6.022, 1.411], [0.0, 10.037, 2.822], [-4.015, 6.022, 2.822], [-4.015, 10.037, 2.822], [0.0, 2.007, 2.822], [0.0, 6.022, 2.822], [-4.015, 4.015, 4.245], [-4.015, 8.029, 4.245], [0.0, 0.0, 4.245], [0.0, 4.015, 4.245], [0.0, 8.029, 4.245], [-6.026, 4.021, 5.648], [1.996, 3.998, 5.713], [2.02, 8.01, 5.648], [-1.989, 4.021, 5.673], [-2.021, 8.057, 5.651], [-2.063, 10.063, 7.07], [-2.013, 6.063, 7.056], [-1.9, 1.984, 7.058], [2.025, 6.035, 7.122], [-6.087, 5.973, 7.13], [0.056, 9.989, 8.335], [-4.03, 5.915, 8.475], [-4.0, 10.279, 8.526], [-0.053, 6.233, 8.503], [-0.011, 1.895, 8.656], [-4.093, 8.102, 9.533], [-0.003, 4.097, 9.644], [-3.703, 3.799, 9.852], [0.303, 8.264, 10.027], [1.929, 4.305, 11.118], [-0.447, 1.489, 11.288], [-5.547, 3.341, 11.418], [-4.202, 10.473, 11.515], [-2.544, 7.746, 11.467], [-1.803, 3.767, 11.529], [-4.694, 5.987, 11.787], [-0.213, 6.17, 12.096], [-0.916, 9.224, 12.124], [1.459, 8.533, 12.133], [-6.847, 4.636, 13.039], [-3.594, 3.029, 13.167], [2.362, 4.913, 13.463], [-1.734, 10.647, 14.175], [-2.149, 4.8, 14.183], [1.566, 7.107, 14.213], [-6.159, 6.726, 14.342], [-1.118, 1.818, 14.313], [-4.134, 10.781, 14.371], [-0.028, 8.86, 14.327], [-3.072, 7.947, 14.352], [-4.485, 5.064, 14.436], [0.22, 4.445, 14.447], [-0.594, 6.531, 15.318], [-6.62, 4.516, 15.51], [-3.987, 3.184, 16.487], [2.044, 5.256, 16.417], [3.336, 7.922, 16.516], [-2.723, 5.937, 16.379], [0.613, 2.618, 16.478], [-1.306, 8.579, 16.467], [1.013, 8.199, 16.454], [-5.072, 6.231, 16.533], [-1.093, 4.251, 16.479], [-2.966, 10.273, 16.459], [-1.478, 1.958, 17.562], [-3.451, 7.988, 17.513], [-6.894, 4.743, 18.579], [-0.924, 6.688, 18.571], [0.419, 9.352, 18.626], [-5.545, 7.44, 18.646], [-2.246, 4.026, 18.65], [-4.236, 10.031, 18.622], [-1.899, 9.694, 18.601], [0.11, 3.729, 18.612], [-3.872, 5.736, 18.618], [2.094, 7.681, 18.614], [-4.36, 3.428, 19.693], [1.654, 5.447, 19.697], [-1.798, 2.098, 20.701], [-3.803, 8.17, 20.889], [-2.512, 10.864, 20.644], [-0.491, 4.842, 20.751], [-5.155, 5.543, 20.729], [0.81, 7.5, 20.722], [3.177, 7.177, 20.754], [-2.837, 5.173, 20.832], [1.187, 3.178, 20.772], [-0.855, 9.179, 20.804]]}}], "notes_on_the_results": {"notes": ["in cells 1 and 2 the two interfaces together are rich in the semiconductor's anions, as the search could choose among a face's endings and add atoms; a real contact with fewer to draw on could have another barrier", "in 1 of its 2 cells the two crystals have mixed, so the interface isn't abrupt: the barrier there is that of the mixed layer found, and not of the contact's own crystal and face, and the interface energy includes the heat of that reaction, as far as this thin cell and short search let it go", "the search could add or remove atoms at the chemical potentials given, as if from a reservoir, and the interface energy includes what that gained; had the two crystals been their only source, with pure elements left over or the alloy's proportions shifted, the same cells would give 0.68 J/m², or less if those elements reacted in turn", "along (001) this ordered alloy is a stack of pure planes, and the search tried only three of each face's four endings, so which parent compound's layer meets the contact, and a surplus of up to a plane, may come from that limit or from only a slight preference"]}, "run_times": ["structure search with the learned potential PET-MAD, 2 runs (162 to 240 atoms): 596 to 1,002 s each on 16 vCPUs (Intel Xeon).", "r²SCAN relaxation in our DFT code (240 atoms): 232 s on 60 vCPUs (AMD EPYC).", "r²SCAN single point in our DFT code (240 atoms): 1,274 s on 60 vCPUs (AMD EPYC).", "r²SCAN relaxation in our DFT code (162 atoms): 273 s on 16 vCPUs (Intel Xeon).", "r²SCAN single point in our DFT code (162 atoms): 175 s on 60 vCPUs (AMD EPYC)."]}